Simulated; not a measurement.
{"material": "amorphous Sr₀.₇Hf₀.₃O₁.₃ on GaN", "family": "amorphous insulators on GaN and silicon carbide", "design": {"channel": "GaN", "host": "Sr", "guest": "Hf", "share": 0.3, "nitrogen": 0}, "what": "one periodic stack of amorphous Sr₀.₇Hf₀.₃O₁.₃ and GaN(0001), with two interfaces", "formula": "Ga120Hf14Sr32H18N120O69", "method": "Quenched from the melt with the learned potential PET-MAD, and partly relaxed in r²SCAN with the channel's inner planes held. The barriers use this stack's line-up, HSE06 edges for the channel, and dielectric-dependent PBE0 edges for the vibrating glass. The channel is two mirrored halves, whose backs are capped with hydrogen and face each other across a gap.", "check_against_measurements": {"summary": "Barriers for holes were compared with 18 photoemission values from three groups, mostly of simple oxides on GaN. A change of insulator within one group's values was 0.63 eV off, against 1.03 eV for predicting no change, but among the metal oxides alone it was hardly better than predicting no change. Barriers for electrons failed the same check (1.6 eV off, no better than no change), and oxynitrides, the interface's own dipole and the other properties are unchecked.", "properties": {"barrier for holes": {"bar": "missed, with an error in a change of 0.63 eV, where 0.5 was allowed and predicting no change gives 1.03", "least_change_taken_as_resolved": "0.65 eV"}}, "failed": {"barrier for electrons": "an error in a change of 1.63 eV, against a bar of 0.50 and 1.60 for predicting no change"}}, "known_limit": "Against 12 measured cases on GaN and SiC, ten of this method's conduction edges were within about 0.8 eV, as often high as low. MgO's was about 3 eV too low, and that of an oxide of Al and Ti 1.5 eV too high. So a change in the barrier for electrons between insulators was no better than predicting none.", "caveats": ["By our own rule, a cell is partly crystallised if its cations' strongest Bragg peak is over half a perfect crystal's. Glassy ones have 0.15 to 0.4 of it, and some lie between.", "The hybrid's gaps of these glasses can miss those of real films by about 2 eV either way. Silica's is 9.9 eV against a measured 8.9 (Afanas'ev and Stesmans, 2000), and MgO's barriers on GaN are 2.3 eV for holes and 0.1 for electrons, against a measured 1.2 and 2.8 (Supardan and colleagues, 2019)."], "quench_ps": 13.8, "partly_crystallised": false, "strongest_bragg_peak_of_the_cations": 0.367, "barriers_ev": {"electrons": 1.495, "holes": 0.675}, "r2scan_gap_at_one_k_point_ev": 1.785, "largest_force_left_ev_angstrom": 0.079, "structure_from_learned_potential": {"lattice_angstrom": [[9.567, 5.524, 0.0], [-9.567, 5.524, 0.0], [0.0, 0.0, 49.871]], "sites_fractional": [["Ga", 0.0003, 0.4945, 0.565], ["Ga", 0.164, 0.8347, 0.5538], ["Ga", 0.0019, 0.0137, 0.5627], ["Ga", 0.175, 0.3398, 0.5632], ["Ga", 0.3333, 0.6763, 0.5646], ["Ga", 0.3293, 0.1642, 0.5624], ["Ga", 0.501, 0.5022, 0.553], ["Ga", 0.6638, 0.8281, 0.5656], ["Ga", 0.4996, 0.0028, 0.5653], ["Ga", 0.6655, 0.3432, 0.5653], ["Ga", 0.8483, 0.6741, 0.5657], ["Ga", 0.8287, 0.1643, 0.5655], ["N", 0.1628, 0.665, 0.5496], ["N", 0.3343, 0.001, 0.5489], ["N", 0.1707, 0.1741, 0.5487], ["N", 0.3362, 0.5113, 0.549], ["N", 0.5016, 0.8365, 0.551], ["N", 0.4958, 0.3309, 0.549], ["N", 0.6754, 0.667, 0.5503], ["N", 0.8263, 0.9972, 0.5507], ["N", 0.6647, 0.1731, 0.5517], ["N", 0.8382, 0.5032, 0.5512], ["N", 0.0011, 0.8443, 0.5489], ["N", 0.0011, 0.329, 0.5511], ["Ga", 0.1658, 0.6636, 0.51], ["Ga", 0.3362, 0.0021, 0.5096], ["Ga", 0.167, 0.1676, 0.5104], ["Ga", 0.3307, 0.501, 0.5096], ["Ga", 0.5007, 0.8341, 0.5117], ["Ga", 0.5001, 0.3304, 0.5096], ["Ga", 0.6713, 0.6705, 0.5103], ["Ga", 0.8318, 0.0001, 0.5115], ["Ga", 0.6669, 0.1676, 0.5121], ["Ga", 0.8341, 0.5003, 0.5118], ["Ga", 0.9976, 0.8347, 0.5097], ["Ga", 0.9991, 0.3317, 0.5116], ["N", 0.0, 0.5, 0.4977], ["N", 0.1667, 0.8333, 0.4977], ["N", 0.0, 0.0, 0.4977], ["N", 0.1667, 0.3333, 0.4977], ["N", 0.3333, 0.6667, 0.4977], ["N", 0.3333, 0.1667, 0.4977], ["N", 0.5, 0.5, 0.4977], ["N", 0.6667, 0.8333, 0.4977], ["N", 0.5, 0.0, 0.4977], ["N", 0.6667, 0.3333, 0.4977], ["N", 0.8333, 0.6667, 0.4977], ["N", 0.8333, 0.1667, 0.4977], ["Ga", 0.0, 0.5, 0.4584], ["Ga", 0.1667, 0.8333, 0.4584], ["Ga", 0.0, 0.0, 0.4584], ["Ga", 0.1667, 0.3333, 0.4584], ["Ga", 0.3333, 0.6667, 0.4584], ["Ga", 0.3333, 0.1667, 0.4584], ["Ga", 0.5, 0.5, 0.4584], ["Ga", 0.6667, 0.8333, 0.4584], ["Ga", 0.5, 0.0, 0.4584], ["Ga", 0.6667, 0.3333, 0.4584], ["Ga", 0.8333, 0.6667, 0.4584], ["Ga", 0.8333, 0.1667, 0.4584], ["N", 0.1667, 0.6667, 0.4456], ["N", 0.3333, 1.0, 0.4456], ["N", 0.1667, 0.1667, 0.4456], ["N", 0.3333, 0.5, 0.4456], ["N", 0.5, 0.8333, 0.4456], ["N", 0.5, 0.3333, 0.4456], ["N", 0.6667, 0.6667, 0.4456], ["N", 0.8333, 1.0, 0.4456], ["N", 0.6667, 0.1667, 0.4456], ["N", 0.8333, 0.5, 0.4456], ["N", 0.0, 0.8333, 0.4456], ["N", 1.0, 0.3333, 0.4456], ["Ga", 0.1667, 0.6667, 0.4064], ["Ga", 0.3333, 1.0, 0.4064], ["Ga", 0.1667, 0.1667, 0.4064], ["Ga", 0.3333, 0.5, 0.4064], ["Ga", 0.5, 0.8333, 0.4064], ["Ga", 0.5, 0.3333, 0.4064], ["Ga", 0.6667, 0.6667, 0.4064], ["Ga", 0.8333, 1.0, 0.4064], ["Ga", 0.6667, 0.1667, 0.4064], ["Ga", 0.8333, 0.5, 0.4064], ["Ga", 0.0, 0.8333, 0.4064], ["Ga", 1.0, 0.3333, 0.4064], ["N", 0.0, 0.5, 0.3935], ["N", 0.1667, 0.8333, 0.3935], ["N", 0.0, 0.0, 0.3935], ["N", 0.1667, 0.3333, 0.3935], ["N", 0.3333, 0.6667, 0.3935], ["N", 0.3333, 0.1667, 0.3935], ["N", 0.5, 0.5, 0.3935], ["N", 0.6667, 0.8333, 0.3935], ["N", 0.5, 0.0, 0.3935], ["N", 0.6667, 0.3333, 0.3935], ["N", 0.8333, 0.6667, 0.3935], ["N", 0.8333, 0.1667, 0.3935], ["Ga", 0.0, 0.5, 0.3543], ["Ga", 0.1667, 0.8333, 0.3543], ["Ga", 0.0, 0.0, 0.3543], ["Ga", 0.1667, 0.3333, 0.3543], ["Ga", 0.3333, 0.6667, 0.3543], ["Ga", 0.3333, 0.1667, 0.3543], ["Ga", 0.5, 0.5, 0.3543], ["Ga", 0.6667, 0.8333, 0.3543], ["Ga", 0.5, 0.0, 0.3543], ["Ga", 0.6667, 0.3333, 0.3543], ["Ga", 0.8333, 0.6667, 0.3543], ["Ga", 0.8333, 0.1667, 0.3543], ["N", 0.1667, 0.6667, 0.3415], ["N", 0.3333, 1.0, 0.3415], ["N", 0.1667, 0.1667, 0.3415], ["N", 0.3333, 0.5, 0.3415], ["N", 0.5, 0.8333, 0.3415], ["N", 0.5, 0.3333, 0.3415], ["N", 0.6667, 0.6667, 0.3415], ["N", 0.8333, 1.0, 0.3415], ["N", 0.6667, 0.1667, 0.3415], ["N", 0.8333, 0.5, 0.3415], ["N", 0.0, 0.8333, 0.3415], ["N", 1.0, 0.3333, 0.3415], ["H", 0.3333, 1.0, 0.321], ["H", 0.1667, 0.1667, 0.321], ["H", 0.3333, 0.5, 0.321], ["H", 0.5, 0.8333, 0.321], ["H", 0.6667, 0.6667, 0.321], ["H", 0.6667, 0.1667, 0.321], ["H", 0.8333, 0.5, 0.321], ["H", 0.0, 0.8333, 0.321], ["H", 1.0, 0.3333, 0.321], ["Ga", 0.9987, 0.4976, 0.0054], ["Ga", 0.1685, 0.8417, 0.9973], ["Ga", 0.9882, 0.9911, 0.9969], ["Ga", 0.1724, 0.3275, 0.9974], ["Ga", 0.3319, 0.6636, 0.9979], ["Ga", 0.3334, 0.1655, 0.0078], ["Ga", 0.5033, 0.5072, 0.9972], ["Ga", 0.6667, 0.8331, 0.01], ["Ga", 0.5087, 0.9987, 0.9992], ["Ga", 0.6576, 0.3242, 0.9982], ["Ga", 0.836, 0.6619, 0.9978], ["Ga", 0.8333, 0.1738, 0.999], ["N", 0.1657, 0.6705, 0.0113], ["N", 0.3402, 0.9998, 0.0129], ["N", 0.1592, 0.1558, 0.0126], ["N", 0.3331, 0.4982, 0.0118], ["N", 0.4953, 0.8275, 0.0141], ["N", 0.4987, 0.3383, 0.0129], ["N", 0.6723, 0.6668, 0.0133], ["N", 0.8327, 0.0059, 0.0133], ["N", 0.6663, 0.1665, 0.0136], ["N", 0.8272, 0.4906, 0.0126], ["N", 0.9991, 0.8322, 0.0119], ["N", 0.0082, 0.3341, 0.0125], ["Ga", 0.168, 0.6688, 0.0517], ["Ga", 0.3341, 0.9978, 0.0525], ["Ga", 0.1635, 0.1654, 0.0523], ["Ga", 0.3334, 0.4997, 0.0509], ["Ga", 0.4968, 0.8326, 0.0531], ["Ga", 0.5022, 0.3362, 0.0524], ["Ga", 0.6674, 0.6635, 0.0527], ["Ga", 0.8365, 0.0038, 0.0528], ["Ga", 0.6667, 0.1669, 0.0519], ["Ga", 0.8312, 0.4987, 0.0521], ["Ga", 0.9999, 0.8334, 0.0509], ["Ga", 0.0015, 0.3324, 0.0521], ["N", 0.0, 0.5, 0.0649], ["N", 0.1667, 0.8333, 0.0649], ["N", 0.0, 0.0, 0.0649], ["N", 0.1667, 0.3333, 0.0649], ["N", 0.3333, 0.6667, 0.0649], ["N", 0.3333, 0.1667, 0.0649], ["N", 0.5, 0.5, 0.0649], ["N", 0.6667, 0.8333, 0.0649], ["N", 0.5, 0.0, 0.0649], ["N", 0.6667, 0.3333, 0.0649], ["N", 0.8333, 0.6667, 0.0649], ["N", 0.8333, 0.1667, 0.0649], ["Ga", 0.0, 0.5, 0.1042], ["Ga", 0.1667, 0.8333, 0.1042], ["Ga", 0.0, 0.0, 0.1042], ["Ga", 0.1667, 0.3333, 0.1042], ["Ga", 0.3333, 0.6667, 0.1042], ["Ga", 0.3333, 0.1667, 0.1042], ["Ga", 0.5, 0.5, 0.1042], ["Ga", 0.6667, 0.8333, 0.1042], ["Ga", 0.5, 0.0, 0.1042], ["Ga", 0.6667, 0.3333, 0.1042], ["Ga", 0.8333, 0.6667, 0.1042], ["Ga", 0.8333, 0.1667, 0.1042], ["N", 0.1667, 0.6667, 0.117], ["N", 0.3333, 1.0, 0.117], ["N", 0.1667, 0.1667, 0.117], ["N", 0.3333, 0.5, 0.117], ["N", 0.5, 0.8333, 0.117], ["N", 0.5, 0.3333, 0.117], ["N", 0.6667, 0.6667, 0.117], ["N", 0.8333, 1.0, 0.117], ["N", 0.6667, 0.1667, 0.117], ["N", 0.8333, 0.5, 0.117], ["N", 0.0, 0.8333, 0.117], ["N", 1.0, 0.3333, 0.117], ["Ga", 0.1667, 0.6667, 0.1562], ["Ga", 0.3333, 1.0, 0.1562], ["Ga", 0.1667, 0.1667, 0.1562], ["Ga", 0.3333, 0.5, 0.1562], ["Ga", 0.5, 0.8333, 0.1562], ["Ga", 0.5, 0.3333, 0.1562], ["Ga", 0.6667, 0.6667, 0.1562], ["Ga", 0.8333, 1.0, 0.1562], ["Ga", 0.6667, 0.1667, 0.1562], ["Ga", 0.8333, 0.5, 0.1562], ["Ga", 0.0, 0.8333, 0.1562], ["Ga", 1.0, 0.3333, 0.1562], ["N", 0.0, 0.5, 0.1691], ["N", 0.1667, 0.8333, 0.1691], ["N", 0.0, 0.0, 0.1691], ["N", 0.1667, 0.3333, 0.1691], ["N", 0.3333, 0.6667, 0.1691], ["N", 0.3333, 0.1667, 0.1691], ["N", 0.5, 0.5, 0.1691], ["N", 0.6667, 0.8333, 0.1691], ["N", 0.5, 0.0, 0.1691], ["N", 0.6667, 0.3333, 0.1691], ["N", 0.8333, 0.6667, 0.1691], ["N", 0.8333, 0.1667, 0.1691], ["Ga", 0.0, 0.5, 0.2083], ["Ga", 0.1667, 0.8333, 0.2083], ["Ga", 0.0, 0.0, 0.2083], ["Ga", 0.1667, 0.3333, 0.2083], ["Ga", 0.3333, 0.6667, 0.2083], ["Ga", 0.3333, 0.1667, 0.2083], ["Ga", 0.5, 0.5, 0.2083], ["Ga", 0.6667, 0.8333, 0.2083], ["Ga", 0.5, 0.0, 0.2083], ["Ga", 0.6667, 0.3333, 0.2083], ["Ga", 0.8333, 0.6667, 0.2083], ["Ga", 0.8333, 0.1667, 0.2083], ["N", 0.1667, 0.6667, 0.2211], ["N", 0.3333, 1.0, 0.2211], ["N", 0.1667, 0.1667, 0.2211], ["N", 0.3333, 0.5, 0.2211], ["N", 0.5, 0.8333, 0.2211], ["N", 0.5, 0.3333, 0.2211], ["N", 0.6667, 0.6667, 0.2211], ["N", 0.8333, 1.0, 0.2211], ["N", 0.6667, 0.1667, 0.2211], ["N", 0.8333, 0.5, 0.2211], ["N", 0.0, 0.8333, 0.2211], ["N", 1.0, 0.3333, 0.2211], ["H", 0.3333, 1.0, 0.2416], ["H", 0.1667, 0.1667, 0.2416], ["H", 0.3333, 0.5, 0.2416], ["H", 0.5, 0.8333, 0.2416], ["H", 0.6667, 0.6667, 0.2416], ["H", 0.6667, 0.1667, 0.2416], ["H", 0.8333, 0.5, 0.2416], ["H", 0.0, 0.8333, 0.2416], ["H", 1.0, 0.3333, 0.2416], ["O", 0.3409, 0.7329, 0.806], ["Sr", 0.9846, 0.8205, 0.9335], ["Sr", 0.3197, 0.1541, 0.9378], ["O", 0.6436, 0.3879, 0.5998], ["Sr", 0.6989, 0.1188, 0.8769], ["O", 0.9764, 0.46, 0.8512], ["O", 0.3337, 0.6725, 0.9619], ["Hf", 0.2291, 0.875, 0.8099], ["O", 0.3012, 0.6784, 0.6007], ["O", 0.3094, 0.14, 0.5988], ["O", 0.4335, 0.6153, 0.8901], ["O", 0.3716, 0.5894, 0.6456], ["Hf", 0.8841, 0.1795, 0.7712], ["O", 0.9265, 0.9643, 0.962], ["Sr", 0.3939, 0.1117, 0.8715], ["O", 0.1237, 0.974, 0.814], ["O", 0.0943, 0.3314, 0.773], ["Sr", 0.3465, 0.7136, 0.8543], ["Sr", 0.0529, 0.9933, 0.8628], ["O", 0.6425, 0.7773, 0.601], ["O", 0.2087, 0.579, 0.7083], ["O", 0.8462, 0.6351, 0.9628], ["Sr", 0.0349, 1.0, 0.7459], ["Sr", 0.6678, 0.4786, 0.9318], ["O", 0.6055, 0.2214, 0.8455], ["O", 0.7218, 0.5139, 0.8027], ["Sr", 0.863, 0.8698, 0.6266], ["Hf", 0.8034, 0.0235, 0.6981], ["O", 0.7969, 0.1446, 0.6018], ["O", 0.3358, 0.3491, 0.7147], ["O", 0.0639, 0.71, 0.794], ["Hf", 0.6704, 0.1686, 0.9382], ["Sr", 0.6927, 0.2629, 0.6978], ["O", 0.1641, 0.3681, 0.8963], ["O", 0.9421, 0.0627, 0.7923], ["O", 0.3616, 0.2958, 0.6475], ["Sr", 0.5204, 0.5275, 0.8016], ["O", 0.9204, 0.256, 0.6921], ["O", 0.3971, 0.9859, 0.7865], ["O", 0.3725, 0.9475, 0.659], ["O", 0.9174, 0.7168, 0.6], ["Hf", 0.3619, 0.4075, 0.8747], ["O", 0.7396, 0.7288, 0.9085], ["O", 0.4839, 0.0771, 0.9152], ["O", 0.8456, 0.0606, 0.739], ["O", 0.6297, 0.7829, 0.7882], ["O", 0.5347, 0.554, 0.7489], ["Hf", 0.4107, 0.2711, 0.742], ["Hf", 0.6448, 0.7177, 0.874], ["O", 0.0786, 0.551, 0.653], ["Sr", 0.2145, 0.1265, 0.685], ["O", 0.2711, 0.2264, 0.8548], ["Hf", 0.0591, 0.3501, 0.8629], ["Sr", 0.8127, 0.5138, 0.7562], ["Sr", 0.5114, 0.8481, 0.6306], ["O", 0.5326, 0.546, 0.962], ["O", 0.469, 0.7856, 0.7466], ["Sr", 0.5119, 0.1836, 0.6291], ["Sr", 0.5283, 0.5221, 0.6182], ["O", 0.5472, 0.9815, 0.9643], ["Sr", 0.5993, 0.228, 0.796], ["Hf", 0.6516, 0.7531, 0.746], ["O", 0.2815, 0.0779, 0.7299], ["Sr", 0.8517, 0.5155, 0.6283], ["O", 0.3796, 0.295, 0.7802], ["Hf", 0.0334, 0.4703, 0.6894], ["Hf", 0.1889, 0.1895, 0.6221], ["O", 0.7022, 0.6103, 0.6559], ["Sr", 0.0708, 0.5038, 0.803], ["Sr", 0.7533, 0.4644, 0.849], ["O", 0.7389, 0.0443, 0.9201], ["O", 0.8433, 0.222, 0.9642], ["Sr", 0.8525, 0.7254, 0.694], ["O", 0.4616, 0.9877, 0.6008], ["O", 0.8388, 0.7598, 0.75], ["O", 0.1907, 0.2933, 0.9624], ["O", 0.8506, 0.34, 0.7795], ["O", 0.5977, 0.8625, 0.8618], ["O", 0.0152, 0.4719, 0.6011], ["Sr", 0.1788, 0.2163, 0.8082], ["O", 0.6776, 0.0546, 0.7894], ["O", 0.6277, 0.0286, 0.7023], ["Sr", 0.3484, 0.8547, 0.9357], ["O", 0.9323, 0.1494, 0.8569], ["O", 0.1448, 0.0152, 0.9066], ["O", 0.6029, 0.3099, 0.739], ["O", 0.4266, 0.3509, 0.9064], ["O", 0.5975, 0.2765, 0.9634], ["Sr", 0.8853, 0.7747, 0.8011], ["Sr", 0.7632, 0.9672, 0.8252], ["O", 0.8123, 0.7931, 0.8485], ["O", 0.0768, 0.2913, 0.6399], ["Sr", 0.2842, 0.4981, 0.7439], ["O", 0.0162, 0.0662, 0.5977], ["O", 0.1964, 0.8979, 0.9622], ["O", 0.7859, 0.0126, 0.6555], ["O", 0.1139, 0.0115, 0.6432], ["O", 0.2284, 0.4429, 0.8404], ["O", 0.9693, 0.9793, 0.6995], ["Sr", 0.3342, 0.4963, 0.9351], ["Hf", 0.495, 0.8704, 0.782], ["O", 0.6753, 0.794, 0.706], ["Sr", 0.2174, 0.8798, 0.6221], ["Sr", 0.3862, 0.8688, 0.7035], ["Sr", 0.6743, 0.8363, 0.9449], ["O", 0.7563, 0.3229, 0.9117], ["O", 0.5506, 0.5243, 0.8548], ["Sr", 0.4723, 0.5303, 0.6816], ["Sr", 0.9881, 0.1731, 0.9328], ["Hf", 0.8656, 0.1987, 0.6381], ["O", 0.9002, 0.5195, 0.7053], ["Hf", 0.1906, 0.5049, 0.6243], ["O", 0.2451, 0.3806, 0.5986], ["O", 0.2677, 0.8792, 0.8491], ["O", 0.754, 0.2835, 0.6499]]}, "structure_after_r2scan": {"lattice_angstrom": [[9.567, 5.524, 0.0], [-9.567, 5.524, 0.0], [0.0, 0.0, 49.871]], "sites_fractional": [["Ga", 0.0013, 0.4953, 0.564], ["Ga", 0.1628, 0.8339, 0.5546], ["Ga", 0.0014, 0.0125, 0.5627], ["Ga", 0.1742, 0.3383, 0.5629], ["Ga", 0.3334, 0.6756, 0.5641], ["Ga", 0.3292, 0.1644, 0.5625], ["Ga", 0.5007, 0.5015, 0.5539], ["Ga", 0.6647, 0.8276, 0.5654], ["Ga", 0.4993, 0.0015, 0.5658], ["Ga", 0.6654, 0.3421, 0.565], ["Ga", 0.849, 0.673, 0.5651], ["Ga", 0.8299, 0.1644, 0.5661], ["N", 0.1638, 0.6659, 0.5492], ["N", 0.3341, 0.0004, 0.5493], ["N", 0.1704, 0.1731, 0.5486], ["N", 0.3363, 0.5106, 0.5489], ["N", 0.5022, 0.8366, 0.551], ["N", 0.4957, 0.3308, 0.5489], ["N", 0.6751, 0.6661, 0.5502], ["N", 0.8266, 0.9975, 0.5507], ["N", 0.6649, 0.1718, 0.552], ["N", 0.8378, 0.502, 0.5507], ["N", 0.0011, 0.8442, 0.5486], ["N", 0.001, 0.3283, 0.5507], ["Ga", 0.166, 0.6641, 0.51], ["Ga", 0.3361, 0.0019, 0.5101], ["Ga", 0.1669, 0.1675, 0.5104], ["Ga", 0.3311, 0.5011, 0.5098], ["Ga", 0.5009, 0.8345, 0.5118], ["Ga", 0.5, 0.3307, 0.5098], ["Ga", 0.6709, 0.67, 0.5105], ["Ga", 0.8317, 0.0003, 0.5117], ["Ga", 0.6669, 0.1674, 0.5124], ["Ga", 0.8339, 0.5, 0.5117], ["Ga", 0.9979, 0.8349, 0.5098], ["Ga", 0.999, 0.3312, 0.5116], ["N", 0.0, 0.5, 0.4977], ["N", 0.1667, 0.8333, 0.4977], ["N", 0.0, 0.0, 0.4977], ["N", 0.1667, 0.3333, 0.4977], ["N", 0.3333, 0.6667, 0.4977], ["N", 0.3333, 0.1667, 0.4977], ["N", 0.5, 0.5, 0.4977], ["N", 0.6667, 0.8333, 0.4977], ["N", 0.5, 0.0, 0.4977], ["N", 0.6667, 0.3333, 0.4977], ["N", 0.8333, 0.6667, 0.4977], ["N", 0.8333, 0.1667, 0.4977], ["Ga", 0.0, 0.5, 0.4584], ["Ga", 0.1667, 0.8333, 0.4584], ["Ga", 0.0, 0.0, 0.4584], ["Ga", 0.1667, 0.3333, 0.4584], ["Ga", 0.3333, 0.6667, 0.4584], ["Ga", 0.3333, 0.1667, 0.4584], ["Ga", 0.5, 0.5, 0.4584], ["Ga", 0.6667, 0.8333, 0.4584], ["Ga", 0.5, 0.0, 0.4584], ["Ga", 0.6667, 0.3333, 0.4584], ["Ga", 0.8333, 0.6667, 0.4584], ["Ga", 0.8333, 0.1667, 0.4584], ["N", 0.1667, 0.6667, 0.4456], ["N", 0.3333, 1.0, 0.4456], ["N", 0.1667, 0.1667, 0.4456], ["N", 0.3333, 0.5, 0.4456], ["N", 0.5, 0.8333, 0.4456], ["N", 0.5, 0.3333, 0.4456], ["N", 0.6667, 0.6667, 0.4456], ["N", 0.8333, 1.0, 0.4456], ["N", 0.6667, 0.1667, 0.4456], ["N", 0.8333, 0.5, 0.4456], ["N", 0.0, 0.8333, 0.4456], ["N", 1.0, 0.3333, 0.4456], ["Ga", 0.1667, 0.6667, 0.4064], ["Ga", 0.3333, 1.0, 0.4064], ["Ga", 0.1667, 0.1667, 0.4064], ["Ga", 0.3333, 0.5, 0.4064], ["Ga", 0.5, 0.8333, 0.4064], ["Ga", 0.5, 0.3333, 0.4064], ["Ga", 0.6667, 0.6667, 0.4064], ["Ga", 0.8333, 1.0, 0.4064], ["Ga", 0.6667, 0.1667, 0.4064], ["Ga", 0.8333, 0.5, 0.4064], ["Ga", 0.0, 0.8333, 0.4064], ["Ga", 1.0, 0.3333, 0.4064], ["N", 0.0, 0.5, 0.3935], ["N", 0.1667, 0.8333, 0.3935], ["N", 0.0, 0.0, 0.3935], ["N", 0.1667, 0.3333, 0.3935], ["N", 0.3333, 0.6667, 0.3935], ["N", 0.3333, 0.1667, 0.3935], ["N", 0.5, 0.5, 0.3935], ["N", 0.6667, 0.8333, 0.3935], ["N", 0.5, 0.0, 0.3935], ["N", 0.6667, 0.3333, 0.3935], ["N", 0.8333, 0.6667, 0.3935], ["N", 0.8333, 0.1667, 0.3935], ["Ga", 0.0, 0.5, 0.3543], ["Ga", 0.1667, 0.8333, 0.3543], ["Ga", 0.0, 0.0, 0.3543], ["Ga", 0.1667, 0.3333, 0.3543], ["Ga", 0.3333, 0.6667, 0.3543], ["Ga", 0.3333, 0.1667, 0.3543], ["Ga", 0.5, 0.5, 0.3543], ["Ga", 0.6667, 0.8333, 0.3543], ["Ga", 0.5, 0.0, 0.3543], ["Ga", 0.6667, 0.3333, 0.3543], ["Ga", 0.8333, 0.6667, 0.3543], ["Ga", 0.8333, 0.1667, 0.3543], ["N", 0.1667, 0.6667, 0.3415], ["N", 0.3333, 1.0, 0.3415], ["N", 0.1667, 0.1667, 0.3415], ["N", 0.3333, 0.5, 0.3415], ["N", 0.5, 0.8333, 0.3415], ["N", 0.5, 0.3333, 0.3415], ["N", 0.6667, 0.6667, 0.3415], ["N", 0.8333, 1.0, 0.3415], ["N", 0.6667, 0.1667, 0.3415], ["N", 0.8333, 0.5, 0.3415], ["N", 0.0, 0.8333, 0.3415], ["N", 1.0, 0.3333, 0.3415], ["H", 0.3333, 1.0, 0.321], ["H", 0.1667, 0.1667, 0.321], ["H", 0.3333, 0.5, 0.321], ["H", 0.5, 0.8333, 0.321], ["H", 0.6667, 0.6667, 0.321], ["H", 0.6667, 0.1667, 0.321], ["H", 0.8333, 0.5, 0.321], ["H", 0.0, 0.8333, 0.321], ["H", 1.0, 0.3333, 0.321], ["Ga", 0.9972, 0.4968, 0.0047], ["Ga", 0.1679, 0.8409, 0.998], ["Ga", 0.9886, 0.9911, 0.997], ["Ga", 0.1733, 0.327, 0.9978], ["Ga", 0.3298, 0.6618, 0.9973], ["Ga", 0.333, 0.1648, 0.007], ["Ga", 0.5043, 0.508, 0.9971], ["Ga", 0.6665, 0.8328, 0.0093], ["Ga", 0.5075, 0.9966, 0.9985], ["Ga", 0.6561, 0.3214, 0.9976], ["Ga", 0.8363, 0.6599, 0.9977], ["Ga", 0.8324, 0.1736, 0.999], ["N", 0.1646, 0.6691, 0.0115], ["N", 0.3408, 0.9999, 0.013], ["N", 0.1595, 0.1551, 0.0129], ["N", 0.3339, 0.4983, 0.0118], ["N", 0.4945, 0.8257, 0.0137], ["N", 0.4986, 0.3377, 0.0125], ["N", 0.6733, 0.6673, 0.0132], ["N", 0.8324, 0.0056, 0.0132], ["N", 0.6648, 0.1645, 0.0135], ["N", 0.8256, 0.4881, 0.0127], ["N", 0.9979, 0.8314, 0.0121], ["N", 0.008, 0.334, 0.0124], ["Ga", 0.1677, 0.6683, 0.0515], ["Ga", 0.3345, 0.9982, 0.0523], ["Ga", 0.1637, 0.1652, 0.0522], ["Ga", 0.3336, 0.4999, 0.0508], ["Ga", 0.4966, 0.8324, 0.0527], ["Ga", 0.5021, 0.3362, 0.052], ["Ga", 0.6676, 0.6639, 0.0525], ["Ga", 0.8361, 0.0036, 0.0525], ["Ga", 0.6663, 0.1667, 0.0517], ["Ga", 0.831, 0.4982, 0.0519], ["Ga", 0.9996, 0.8333, 0.0509], ["Ga", 0.0016, 0.3326, 0.0519], ["N", 0.0, 0.5, 0.0649], ["N", 0.1667, 0.8333, 0.0649], ["N", 0.0, 0.0, 0.0649], ["N", 0.1667, 0.3333, 0.0649], ["N", 0.3333, 0.6667, 0.0649], ["N", 0.3333, 0.1667, 0.0649], ["N", 0.5, 0.5, 0.0649], ["N", 0.6667, 0.8333, 0.0649], ["N", 0.5, 0.0, 0.0649], ["N", 0.6667, 0.3333, 0.0649], ["N", 0.8333, 0.6667, 0.0649], ["N", 0.8333, 0.1667, 0.0649], ["Ga", 0.0, 0.5, 0.1042], ["Ga", 0.1667, 0.8333, 0.1042], ["Ga", 0.0, 0.0, 0.1042], ["Ga", 0.1667, 0.3333, 0.1042], ["Ga", 0.3333, 0.6667, 0.1042], ["Ga", 0.3333, 0.1667, 0.1042], ["Ga", 0.5, 0.5, 0.1042], ["Ga", 0.6667, 0.8333, 0.1042], ["Ga", 0.5, 0.0, 0.1042], ["Ga", 0.6667, 0.3333, 0.1042], ["Ga", 0.8333, 0.6667, 0.1042], ["Ga", 0.8333, 0.1667, 0.1042], ["N", 0.1667, 0.6667, 0.117], ["N", 0.3333, 1.0, 0.117], ["N", 0.1667, 0.1667, 0.117], ["N", 0.3333, 0.5, 0.117], ["N", 0.5, 0.8333, 0.117], ["N", 0.5, 0.3333, 0.117], ["N", 0.6667, 0.6667, 0.117], ["N", 0.8333, 1.0, 0.117], ["N", 0.6667, 0.1667, 0.117], ["N", 0.8333, 0.5, 0.117], ["N", 0.0, 0.8333, 0.117], ["N", 1.0, 0.3333, 0.117], ["Ga", 0.1667, 0.6667, 0.1562], ["Ga", 0.3333, 1.0, 0.1562], ["Ga", 0.1667, 0.1667, 0.1562], ["Ga", 0.3333, 0.5, 0.1562], ["Ga", 0.5, 0.8333, 0.1562], ["Ga", 0.5, 0.3333, 0.1562], ["Ga", 0.6667, 0.6667, 0.1562], ["Ga", 0.8333, 1.0, 0.1562], ["Ga", 0.6667, 0.1667, 0.1562], ["Ga", 0.8333, 0.5, 0.1562], ["Ga", 0.0, 0.8333, 0.1562], ["Ga", 1.0, 0.3333, 0.1562], ["N", 0.0, 0.5, 0.1691], ["N", 0.1667, 0.8333, 0.1691], ["N", 0.0, 0.0, 0.1691], ["N", 0.1667, 0.3333, 0.1691], ["N", 0.3333, 0.6667, 0.1691], ["N", 0.3333, 0.1667, 0.1691], ["N", 0.5, 0.5, 0.1691], ["N", 0.6667, 0.8333, 0.1691], ["N", 0.5, 0.0, 0.1691], ["N", 0.6667, 0.3333, 0.1691], ["N", 0.8333, 0.6667, 0.1691], ["N", 0.8333, 0.1667, 0.1691], ["Ga", 0.0, 0.5, 0.2083], ["Ga", 0.1667, 0.8333, 0.2083], ["Ga", 0.0, 0.0, 0.2083], ["Ga", 0.1667, 0.3333, 0.2083], ["Ga", 0.3333, 0.6667, 0.2083], ["Ga", 0.3333, 0.1667, 0.2083], ["Ga", 0.5, 0.5, 0.2083], ["Ga", 0.6667, 0.8333, 0.2083], ["Ga", 0.5, 0.0, 0.2083], ["Ga", 0.6667, 0.3333, 0.2083], ["Ga", 0.8333, 0.6667, 0.2083], ["Ga", 0.8333, 0.1667, 0.2083], ["N", 0.1667, 0.6667, 0.2211], ["N", 0.3333, 1.0, 0.2211], ["N", 0.1667, 0.1667, 0.2211], ["N", 0.3333, 0.5, 0.2211], ["N", 0.5, 0.8333, 0.2211], ["N", 0.5, 0.3333, 0.2211], ["N", 0.6667, 0.6667, 0.2211], ["N", 0.8333, 1.0, 0.2211], ["N", 0.6667, 0.1667, 0.2211], ["N", 0.8333, 0.5, 0.2211], ["N", 0.0, 0.8333, 0.2211], ["N", 1.0, 0.3333, 0.2211], ["H", 0.3333, 1.0, 0.2416], ["H", 0.1667, 0.1667, 0.2416], ["H", 0.3333, 0.5, 0.2416], ["H", 0.5, 0.8333, 0.2416], ["H", 0.6667, 0.6667, 0.2416], ["H", 0.6667, 0.1667, 0.2416], ["H", 0.8333, 0.5, 0.2416], ["H", 0.0, 0.8333, 0.2416], ["H", 1.0, 0.3333, 0.2416], ["O", 0.3366, 0.7102, 0.8064], ["Sr", 0.9854, 0.8216, 0.9347], ["Sr", 0.323, 0.143, 0.9369], ["O", 0.6428, 0.3867, 0.5992], ["Sr", 0.7149, 0.11, 0.8754], ["O", 0.9668, 0.4153, 0.8521], ["O", 0.3217, 0.6629, 0.9613], ["Hf", 0.2304, 0.8472, 0.81], ["O", 0.3035, 0.6796, 0.6001], ["O", 0.311, 0.1434, 0.5987], ["O", 0.4405, 0.6008, 0.8902], ["O", 0.3704, 0.5837, 0.6438], ["Hf", 0.8896, 0.1586, 0.7708], ["O", 0.9282, 0.9673, 0.962], ["Sr", 0.3925, 0.083, 0.8712], ["O", 0.1242, 0.9452, 0.8157], ["O", 0.0963, 0.3085, 0.7776], ["Sr", 0.3552, 0.6954, 0.8542], ["Sr", 0.0572, 0.9589, 0.8632], ["O", 0.6438, 0.7746, 0.6006], ["O", 0.2153, 0.5199, 0.7046], ["O", 0.8525, 0.6289, 0.9631], ["Sr", 0.0332, 0.976, 0.7435], ["Sr", 0.6709, 0.4748, 0.9319], ["O", 0.6068, 0.1969, 0.8452], ["O", 0.7235, 0.4871, 0.8032], ["Sr", 0.8646, 0.8579, 0.6274], ["Hf", 0.8038, 0.0009, 0.6973], ["O", 0.8038, 0.1492, 0.6023], ["O", 0.3113, 0.2947, 0.7174], ["O", 0.0651, 0.6861, 0.7931], ["Hf", 0.6654, 0.1604, 0.9372], ["Sr", 0.6964, 0.2478, 0.6975], ["O", 0.1625, 0.3475, 0.8975], ["O", 0.9423, 0.0252, 0.7883], ["O", 0.3529, 0.2865, 0.6489], ["Sr", 0.5184, 0.4947, 0.8025], ["O", 0.9155, 0.2376, 0.6856], ["O", 0.4003, 0.9636, 0.7872], ["O", 0.3605, 0.9624, 0.6628], ["O", 0.9249, 0.7144, 0.5987], ["Hf", 0.3693, 0.3917, 0.8753], ["O", 0.7483, 0.7248, 0.9087], ["O", 0.4842, 0.0651, 0.915], ["O", 0.883, 0.0849, 0.7349], ["O", 0.623, 0.751, 0.7888], ["O", 0.5228, 0.5224, 0.7483], ["Hf", 0.4056, 0.231, 0.7427], ["Hf", 0.6517, 0.7021, 0.8741], ["O", 0.0799, 0.5464, 0.6523], ["Sr", 0.2249, 0.0807, 0.6833], ["O", 0.2721, 0.2067, 0.8569], ["Hf", 0.0684, 0.3228, 0.8626], ["Sr", 0.8155, 0.4905, 0.7558], ["Sr", 0.5157, 0.8414, 0.6307], ["O", 0.5394, 0.5544, 0.9621], ["O", 0.4662, 0.7645, 0.7472], ["Sr", 0.5104, 0.1834, 0.6294], ["Sr", 0.5352, 0.5231, 0.6198], ["O", 0.5423, 0.9742, 0.9638], ["Sr", 0.6056, 0.2052, 0.796], ["Hf", 0.6413, 0.7204, 0.747], ["O", 0.2924, 0.0349, 0.7299], ["Sr", 0.8534, 0.5099, 0.6275], ["O", 0.3778, 0.2598, 0.7809], ["Hf", 0.0354, 0.4485, 0.6873], ["Hf", 0.1841, 0.1841, 0.6223], ["O", 0.7203, 0.6117, 0.6526], ["Sr", 0.0645, 0.478, 0.8044], ["Sr", 0.7533, 0.4398, 0.8503], ["O", 0.7436, 0.0429, 0.92], ["O", 0.8402, 0.2244, 0.9643], ["Sr", 0.835, 0.6938, 0.6945], ["O", 0.4624, 0.9849, 0.6015], ["O", 0.8311, 0.7323, 0.7502], ["O", 0.1934, 0.2914, 0.963], ["O", 0.8531, 0.3177, 0.7782], ["O", 0.6092, 0.8487, 0.8614], ["O", 0.021, 0.4777, 0.5996], ["Sr", 0.1752, 0.1823, 0.8088], ["O", 0.6834, 0.0291, 0.788], ["O", 0.633, 0.0151, 0.703], ["Sr", 0.3321, 0.8452, 0.9347], ["O", 0.9465, 0.1237, 0.8545], ["O", 0.1695, 0.9747, 0.9053], ["O", 0.6025, 0.2905, 0.7381], ["O", 0.4309, 0.3431, 0.9083], ["O", 0.5935, 0.2705, 0.963], ["Sr", 0.8876, 0.7492, 0.8005], ["Sr", 0.772, 0.9429, 0.8238], ["O", 0.8158, 0.7686, 0.8486], ["O", 0.0757, 0.2889, 0.6389], ["Sr", 0.2734, 0.458, 0.7458], ["O", 0.0143, 0.0615, 0.5976], ["O", 0.1951, 0.8988, 0.9633], ["O", 0.7772, 0.9946, 0.6548], ["O", 0.1129, 0.0024, 0.6415], ["O", 0.241, 0.4296, 0.8417], ["O", 0.9651, 0.9478, 0.6973], ["Sr", 0.3367, 0.4905, 0.935], ["Hf", 0.4949, 0.8453, 0.7828], ["O", 0.6801, 0.7858, 0.7085], ["Sr", 0.2184, 0.8727, 0.623], ["Sr", 0.3929, 0.8806, 0.7079], ["Sr", 0.6708, 0.8309, 0.9436], ["O", 0.75, 0.3118, 0.9105], ["O", 0.5566, 0.5046, 0.8557], ["Sr", 0.4003, 0.4763, 0.6822], ["Sr", 0.9865, 0.1811, 0.9347], ["Hf", 0.862, 0.1882, 0.64], ["O", 0.9103, 0.4992, 0.7061], ["Hf", 0.1891, 0.5011, 0.6227], ["O", 0.2438, 0.3763, 0.5979], ["O", 0.2658, 0.8495, 0.8493], ["O", 0.7474, 0.2742, 0.6492]]}, "definitions": "The barrier for holes is the channel's valence edge less the insulator's, and that for electrons is the insulator's conduction edge less the channel's. By our own rule, the glass's valence edge passes over one filled level for every 20 anions, which in oxides usually puts it 0.2 to 0.7 eV under the highest, and with nitrogen can put it further. Its conduction edge passes over up to as many empty levels that are spread over fewer than ten atoms.", "run_times": ["r²SCAN and HSE06 on the channel's crystal (4 atoms): 11 s on 16 vCPUs (Intel Xeon).", "melt, quench and vibrations of the glass with PET-MAD, 6 runs (99 atoms): 1,727 to 2,499 s each on 4 vCPUs (AMD EPYC).", "r²SCAN relaxation of the glass in the DFT code, 6 runs (99 atoms): 224 to 1,028 s each on 16 vCPUs (AMD EPYC, Intel Xeon).", "levels of the glass in the DFT code, once with HSE06 and twice with dielectric-dependent PBE0, 6 runs (99 atoms): 492 to 1,170 s each on 16 vCPUs (AMD EPYC, Intel Xeon).", "melt and quench of the insulator on the channel with PET-MAD, 10 runs (283 atoms): 1,116 to 3,912 s each on 16 vCPUs (AMD EPYC).", "r²SCAN relaxation of the stack in the DFT code, 10 runs (373 atoms): 439 to 1,441 s each on 16 vCPUs (Intel Xeon)."]}